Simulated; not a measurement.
{"formula": "TlBeMnS3", "space_group": "Cmcm", "property": "relaxed structure and formation energy", "method": {"name": "r²SCAN", "program": "our DFT code", "known_error": "On compounds other than oxides and halides in our tests, it missed measured formation enthalpies by 0.06 eV per atom and volumes by 1.6% on average. Its competing phases and elements may have used any of our builds. Put on one zero, their energies agreed within 0.13 meV per atom in nine of ten, but about one magnetic run in fifty ended in another state."}, "notes": ["A learned potential took the relaxation's first steps, and DFT finished it. No distortion of lower symmetry was looked for, except any that an order of spins or orbitals brings, so the crystal may be unstable against one.", "The values with spin–orbit coupling rest on a further run, with no atom moved and the spins started along c. All the others leave it out. In our tests on six compounds, our DFT code and VASP differed by 0.01 eV per atom on average in the coupling's effect on the formation energy.", "The hull is built from a list of measured and predicted phases of these elements, in the same method. Most of those were relaxed by a learned potential and then loosely by DFT, which in a few left the potential's cell as it was.", "In our tests the cohesive energies of 22 transition metals missed by 0.4 eV per atom on average, and a compound carries its elements' errors in proportion.", "Without spin–orbit coupling, which lowers free atoms of Tl, Pb, Bi and Po, the cohesive energy is too high.", "A label such as S1 counts that element's sites, in the structure's order.", "Our list of phases has no other structure of this formula, so none was compared.", "Its gap is called direct or indirect in the zone of the magnetic cell, which is twice as large as the crystal's primitive cell and folds its bands.", "r²SCAN can choose the wrong magnetic order, or give one to a crystal that really has none."], "caution": "Some of these results are doubtful; see the notes after them.", "structure": {"cell": {"a": 3.489, "b": 14.063, "c": 10.013}, "sites": [["Tl", "4c", 0, 0.2577, 0.25], ["Be", "4c", 0, 0.5251, 0.25], ["Mn", "4a", 0, 0, 0], ["S", "4c", 0, 0.9397, 0.25], ["S", "8f", 0, 0.3952, 0.5695]], "relaxed_in": "r²SCAN", "before_relaxation": {"source": "a calculated one from the Open Quantum Materials Database", "space_group": "Cmcm", "cell": {"a": 3.515, "b": 14.325, "c": 9.614}, "sites": [["Tl", "4c", 0, 0.2569, 0.25], ["Be", "4c", 0, 0.5327, 0.25], ["Mn", "4a", 0, 0, 0], ["S", "4c", 0, 0.9476, 0.25], ["S", "8f", 0, 0.3917, 0.5634]]}}, "values": {"formation_energy_eV_per_atom": -0.871, "energy_above_hull_meV_per_atom": 28, "cohesive_energy_eV_per_atom": 3.87, "band_gap_eV": 0.45, "gap_is_direct": false, "least_direct_gap_eV": 0.49, "density_g_per_cm3": 4.93, "volume_Å3_per_atom": 20.47, "magnetic_order": "antiferromagnetic", "kind_of_order_is_decided_in_this_method": true, "net_moment_μB_per_formula_unit": 0.0, "formation_energy_with_spin_orbit_eV_per_atom": -0.844, "band_gap_with_spin_orbit_eV": 0.4, "dimensions_of_bonding": 3, "is_polar": false, "nearest_neighbours_Å": {"Be–S": 2.12, "Mn–S": 2.39, "Tl–S": 3.1}, "neighbours": {"Tl": "6 S (2 at 3.10 and 4 at 3.31 Å) and 2 Tl at 3.49 Å [2 more S at 3.74 Å]", "Be": "4 S (2 at 2.12 and 2 at 2.13 Å) [BeS₄ tetrahedron, angles 107 to 116°]", "Mn": "6 S (4 at 2.39 and 2 at 2.64 Å) [MnS₆ octahedron, uneven bonds, angles 86 to 94°]", "S1": "2 Be at 2.12 Å (111° apart), 2 Mn at 2.64 Å and 2 Tl at 3.10 Å", "S2": "1 Be at 2.13 Å, 2 Mn at 2.39 Å and 2 Tl at 3.31 Å"}, "shortest_distances_of_other_pairs_Å": {"Be–Mn": 3.07, "Be–Be": 3.49, "Mn–Mn": 3.49, "Tl–Be": 3.71}, "lowest_mixture_of_other_formulas": [{"formula": "BeS", "space_group": "F-43m", "share_of_atoms": 0.333, "formation_energy_eV_per_atom": -1.222, "structure_is_from": "the Materials Project"}, {"formula": "TlMn4S8", "space_group": "R-3m", "share_of_atoms": 0.309, "formation_energy_eV_per_atom": -0.769, "structure_is_from": "Alexandria"}, {"formula": "Tl2S", "space_group": "P3", "share_of_atoms": 0.214, "formation_energy_eV_per_atom": -0.436, "structure_is_from": "the Materials Project"}, {"formula": "MnS", "space_group": "F-43m", "share_of_atoms": 0.143, "formation_energy_eV_per_atom": -1.12, "structure_is_from": "the Materials Project"}], "energy_above_that_mixture_meV_per_atom": 28}, "notes_on_the_results": {"notes": ["Through its 6 S, Tl shares faces with 2 Tl, edges with 3 Be and 2 Mn, and corners with 2 Be and 8 Mn. Through its 4 S, Be shares edges with 3 Tl and 4 Mn, and corners with 2 Tl and 2 Be (Be–S–Be 111°). Through its 6 S, Mn shares edges with 2 Tl, 4 Be and 2 Mn, and corners with 8 Tl and 2 Mn (Mn–S–Mn 143°).", "The formation energy is relative to hcp Tl, hcp Be, antiferromagnetic δ-Mn (lower in r²SCAN than its usual form) and orthorhombic S₈.", "The MnS in the mixture lies 45 meV per atom below its usual form, which is in space group Fm-3m (COD 9008675).", "Against the structure on which the magnetic orders were first compared, the lowest one's relaxation strains the crystal by up to 3.7% and shifts atoms by up to 0.15 Å.", "Spin–orbit coupling changes the gap by at most a third, and on average narrows the direct gaps by under a third of the least one, so the bands are taken not to be inverted by it.", "Without a U, the gap in r²SCAN of a compound with moments on an open d shell can be several times too narrow."]}, "run_times": {"relaxation_and_ground_state": ["The learned potential PET-OMat, first guess at the structure, which DFT may not use (12 atoms): 8 s on 4 vCPUs (AMD EPYC).", "Our DFT code, r²SCAN single point, 4 runs (12 atoms, spin-polarised): from 14 s (40 k-points) to 24 s (144 k-points, light settings) on 4 vCPUs (Intel Xeon), summing to 80 s.", "Our DFT code, r²SCAN single point, 11 runs (spin-polarised, light settings): from 8 s (24 atoms, 72 k-points) to 57 s (48 atoms, 48 k-points) on 16 vCPUs, summing to 4.3 min.", "Our DFT code, r²SCAN relaxation, 8 runs (spin-polarised): from 16 s (12 atoms, 432 k-points, 2 steps) to 3.1 min (48 atoms, 54 k-points, 8 steps) on 16 vCPUs (Intel Xeon), summing to 10 min.", "Our DFT code, r²SCAN single point with band energies, 3 runs (24 atoms, spin-polarised): from 13 s (24 k-points, bands at 12 k-points) to 51 s (240 k-points, bands at 102 k-points) on 16 vCPUs, summing to 1.8 min.", "Our DFT code, r²SCAN+SOC single point with band energies, 2 runs (24 atoms, 24 k-points): 40 s (with a search for the band edges over many further k-points) and 66 s (bands at 12 k-points) on 16 vCPUs (Intel Xeon).", "Together these used 4.9 vCPU-hours."]}}